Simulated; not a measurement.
{"formula": "Rb3Mn2Br7", "space_group": "I4/mmm", "property": "lattice thermal conductivity", "of": {"temperature_K": 300}, "method": {"name": "harmonic phonons by finite displacements in r²SCAN+U+rVV10", "program": "Our DFT code for the forces and phonopy 4.13 for the interpolation, with our own scripts for the force constants and sums", "known_error": "In our tests of r²SCAN, 11 of 136 crystals with a measured structure had an imaginary mode, and in 7 crystals whose lowest mode was at 20i to 73i cm⁻¹, VASP's lay within 9 cm⁻¹ of it."}, "notes": ["Its magnetic state has less symmetry than its space group, as has any distortion that comes with it, which can split modes, and where it makes two kinds of one named point, the softer is listed.", "Wavevectors q are in the reciprocal axes of the conventional cell.", "The remaining notes are on the crystal's structure and ground state.", "In our tests on five chlorides and bromides, the gap in r²SCAN with a U was up to 1.5 eV too narrow.", "r²SCAN+U+rVV10 can choose the wrong magnetic order, or give one to a crystal that really has none."], "caution": "Some of these results are doubtful; see the notes after them.", "structure": {"cell": {"a": 5.323, "c": 27.362}, "sites": [["Rb", "2a", 0, 0, 0], ["Rb", "4e", 0, 0, 0.1803], ["Mn", "4e", 0, 0, 0.4001], ["Br", "2b", 0, 0, 0.5], ["Br", "4e", 0, 0, 0.3039], ["Br", "8g", 0, 0.5, 0.0949]], "relaxed_in": "r²SCAN+U+rVV10 (U = 1.7 eV on Mn)", "starting_structure": "a calculated one from the Materials Project"}, "values": {"conductivity_W_per_m_K": null}, "ground_state": {"method": "r²SCAN+U+rVV10", "program": "our DFT code", "energy_above_hull_meV_per_atom": 11, "magnetic_order": "antiferromagnetic"}, "notes_on_the_results": {"notes": ["No conductivity was calculated, since the Boltzmann equation needs every phonon to be real.", "There are imaginary modes at 2 of the 5 wavevectors that were calculated. The lowest calculated mode is 10i cm⁻¹ at q = (1/2, 1/2, 0). It has 91% of its kinetic energy on Br. Br moves furthest. So the crystal would probably distort at 0 K, unless zero-point motion prevents it. Heat can make such a structure stable, which harmonic phonons can't show."]}, "run_times": {"this_property": ["Our DFT code, r²SCAN+U+rVV10 single point, 54 runs (spin-polarised): from 20 s (24 atoms, 36 k-points) to 63 s (48 atoms, 18 k-points) on 16 vCPUs (AMD EPYC), summing to 35 min.", "Our DFT code, PBEsol+U single point (24 atoms, 15 k-points, spin-polarised): 14 s on 4 vCPUs (AMD EPYC).", "Our DFT code, PBEsol+U single point (24 atoms, 75 k-points, spin-polarised): 11 s on 16 vCPUs (AMD EPYC).", "Our DFT code, PBEsol+U relaxation (24 atoms, 15 k-points, spin-polarised, 5 steps): 12 s on 16 vCPUs (AMD EPYC).", "Our DFT code, PBEsol+U single point with band energies, 2 runs (24 atoms, 75 k-points, spin-polarised): 17 s (bands at 11 k-points) and 26 s (bands at 34 k-points) on 16 vCPUs (AMD EPYC).", "Our DFT code, PBEsol+U DFPT permittivity and Born charges with their ground state (24 atoms, 15 k-points, further k-points of its own for the field's response, spin-polarised): 62 s on 16 vCPUs (AMD EPYC).", "phonopy, phonon spectrum and thermal properties from given force constants (12 atoms): 3 s on 4 vCPUs (AMD EPYC).", "phonopy, phonon density of states from given force constants (12 atoms): 2 s on 4 vCPUs (AMD EPYC).", "Together these used 9.8 vCPU-hours."]}}